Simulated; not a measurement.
{"formula": "CoTeBr", "space_group": "R3m", "property": "spin–orbit splittings at the band edges", "method": {"name": "r²SCAN with spin–orbit coupling", "program": "dft", "known_error": "In our tests on 11 semiconductors with no atom heavier than tellurium, r²SCAN's split-off energies were typically 5% under the measured ones (in Carrier and Wei, arXiv:cond-mat/0403409), while its gaps are usually too narrow, and its spin splittings have had only one test against measurement (Sakano et al., arXiv:1205.3005)."}, "notes": ["The bands, and so the gap, were made self-consistent with spin–orbit coupling, with no atom moved.", "Coordinates of k are in the reciprocal axes of the conventional cell.", "The remaining notes are on the crystal's structure and ground state.", "With spin–orbit coupling a gap in r²SCAN+rVV10 is usually too narrow, so it needn't be nearer the real one than the gap without."], "caution": "The crystal's structure or ground state is in some doubt; see the notes after the results.", "structure": {"cell": {"a": 3.592, "c": 18.802}, "sites": [["Co", "3a", 0, 0, 0], ["Te", "3a", 0, 0, 0.2592], ["Br", "3a", 0, 0, 0.742]], "relaxed_in": "r²SCAN+rVV10", "starting_structure": "a calculated one from the Open Quantum Materials Database"}, "values": {"r²SCAN_gap_without_the_coupling_eV": 0.97, "r²SCAN_gap_with_the_coupling_eV": 0.77, "valence_top_at": "near k = (0.07, 0.07, 0.04)", "conduction_bottom_at": "near k = (0.26, 0.26, 0)", "valence_spin_splitting_meV": 140, "conduction_spin_splitting_meV": 28}, "ground_state": {"method": "r²SCAN+rVV10", "program": "dft", "energy_above_hull_meV_per_atom": 114, "magnetic_order": "none"}, "notes_on_the_results": {"notes": ["Without the coupling, neither edge is a threefold level that lies clear of the other bands, so no split-off energy is given.", "Spins at the valence edge: the band's two branches lie 145 meV apart. The edge is a valley away from the k-points at which time reversal makes them meet, so it has no linear coefficient. Of such points the band comes nearest to the edge at Γ, 114 meV lower, near which its branches part by 2αk, with α of 0.47 eV Å across [0 0 1] and next to nothing along it.", "Spins at the conduction edge: the band's two branches lie 28 meV apart. The edge is a valley away from the k-points at which time reversal makes them meet, so it has no linear coefficient.", "The remaining notes are on the crystal's structure and ground state.", "Another structure of this formula, one from OQMD in space group C2/m, lies 11 meV per atom below the crystal.", "At its size, the gap in r²SCAN+rVV10 is typically 20 to 40% too narrow, by our tests, and can be under half the real one."]}, "run_times": {"this_property": ["r²SCAN single point, 2 runs (3 atoms): 4 s (196 k-points) and 5 s (578 k-points) on 4 vCPUs (AMD EPYC).", "r²SCAN single point with band energies, 3 runs (3 atoms, 196 k-points): from 4 s (bands at 100 k-points) to 4 s (bands at 15 k-points) on 4 vCPUs (AMD EPYC), summing to 12 s.", "r²SCAN+SOC single point with band energies (3 atoms, 196 k-points, with a search for the band edges over many further k-points): 7 s on 4 vCPUs (AMD EPYC).", "Together these used 1.9 vCPU-minutes."]}}